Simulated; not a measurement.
{"subject": "Diffusion of one Fe adatom on monolayer MoS₂", "series": ["Adatoms on monolayer MoS₂, in which the adatom changes", "Fe adatoms on free-standing monolayers, in which the monolayer changes"], "substrate": "The cell has Mo₁₆S₃₂ and one adatom, in 12.69 × 12.69 Å at 60°, and is 18.6 Å high. The sheet is free-standing, with no atom held, and its unstrained r²SCAN+rVV10 lattice constant is 3.172 Å. The clean slab was relaxed in each semilocal method, also from one random shake, which found nothing lower by over 0.02 eV.", "method": {"r²SCAN+rVV10": "Plane-wave PAW in the DFT code, with a cutoff of 510 eV (the middle of a smooth one), 2 × 2 k-points centred on Γ, Gaussian smearing of 0.01 eV extrapolated to zero, and a dipole correction. Spin is collinear, with a free moment. Each site and saddle is converged to 0.03 eV/Å on DFT's own forces, and each saddle's DFT curvature along its path is negative or nearly zero, unless a doubt says otherwise. Forces had an SCF tolerance of 1e-6 eV an atom, which is looser than the default. Each energy had the default, and the program's search for lower electronic states.", "rev-vdW-DF2": "Converged in the same way at its own lattice constant (-0.1%), with a cutoff of 420 eV. Its points began at r²SCAN+rVV10's, and it had no search of its own for other sites or paths.", "PBEsol": "Converged in the same way at its own lattice constant (-1.0%), with a cutoff of 420 eV. Its points began at r²SCAN+rVV10's, and it had no search of its own for other sites or paths.", "HSE06+D3(BJ)": "Single points on r²SCAN+rVV10's structures, at 420 eV, with the search for lower electronic states. D3 has its published weights, under which its coefficients can jump along a path, so the barriers are HSE06's without it. Only each route's highest saddle was repeated.", "search": "The learned potential PET-OMat-S v1.0.0, corrected to this case's 25 r²SCAN+rVV10 points, proposed the structures. From 6 unlike places it found 2 sites and traced 3 paths between sites. Exchange with the surface's atoms isn't covered. Every energy here is DFT's, but which sites a saddle joins, and the stability of each point in other directions, rest on that corrected potential.", "left_out": "The energies have no zero-point or thermal part, and no spin–orbit coupling. The cell is neutral, and the surface has no defects but those named."}, "known_errors": ["Against 87 measured barriers on flat faces, mostly of metals, r²SCAN+rVV10's median error is 26% (0.08 eV), more often too high than too low, which misses our mark of 20%. Between cases that share an adatom or a substrate and differ by over 0.1 eV, it has the right order in 169 of 186 pairs, with a mean error of 47% of the mean difference. The measurements have errors too, and those of different laboratories sometimes differ severalfold. Only 9 of them aren't on metals (Ge(001), Si(001), TiO2(110), graphene), and there the median error is 31% (0.09 eV), or 26% in PBEsol.", "Against 26 measured adsorption energies of metal atoms, nearly all on metals, r²SCAN+rVV10's median error is 26% (0.53 eV; always guessing the measured median gives 15%), and it binds too strongly in 21. That misses our mark of 10%.", "A harder search from other starts, begun on another potential, was made for 10 random cases of this sort. It changed 1 of 8 barriers by over 0.03 eV (+0.03 eV), and 1 more had a value in only one of the searches. Rearranged structures are only met by chance, and it met one over 0.1 eV below the usual search's lowest in none of those cases. In one its lowest site was 0.4 eV (15%) higher.", "In 5 random cases on sheets, a wider cell changed barriers by a mean of 0.01 eV (2% of their mean size) and at most 0.02 eV, and adsorption energies by a mean of 0.03 eV (1% of their mean size) and at most 0.08 eV. In 1 case the larger cell gave no barrier."], "meanings": "An adsorption energy is from the clean slab and the free atom, and is negative where the atom binds. A barrier for hopping is the highest saddle on the lowest route that was found from the adatom's lowest site to a copy of it, less that site's energy. A structure counts as rearranged, and not as a site, if an atom of the slab has left its place, or if the adatom lies over 2 Å below where it would touch the slab from above (by covalent radii).", "energies_eV": {"barrier for hopping, in the easiest direction": {"r²SCAN+rVV10": 0.775, "rev-vdW-DF2": 0.771, "PBEsol": 0.86, "HSE06": 0.526}, "adsorption energy": {"r²SCAN+rVV10": -2.067, "rev-vdW-DF2": -2.283, "PBEsol": -2.873, "HSE06+D3(BJ)": -1.181}}, "agreement_between_methods": ["The barrier for hopping spans 0.334 eV among these 4 methods, or 46% of their mean size.", "The adsorption energy spans 1.692 eV among these 4 methods, or 81% of their mean size.", "They agree on the sign of each energy that more than one of them gives."], "rates_per_second": {"about": "At 25, 100, 250 and 400 °C, for crossing one copy of that saddle from the site that its barrier counts from, by transition-state theory with no tunnelling or recrossing. Every method takes r²SCAN+rVV10's prefactors, which treat the adatom alone, on a held slab, as a quantum harmonic oscillator. The prefactors haven't been checked against measurements, and an error of 0.1 eV in a barrier changes a rate 49-fold at 25 °C and 5.6-fold at 400 °C.", "hopping, in the easiest direction": {"prefactor": "7.1e12, 7.0e12, 6.9e12, 6.9e12 (from vibrations of 6.5, 6.5 and 7.3 THz at the site, and 6.1 and 7.4 THz across the saddle)", "r²SCAN+rVV10": "5.7e-1, 2.4e2, 2.4e5, 1.1e7", "rev-vdW-DF2": "6.6e-1, 2.7e2, 2.6e5, 1.2e7", "PBEsol": "2.1e-2, 1.7e1, 3.6e4, 2.5e6", "HSE06": "9.2e3, 5.5e5, 5.9e7, 7.9e8", "fastest_over_slowest": "4.4e5, 3.2e4, 1.7e3, 3.2e2"}}, "routes_in_r²SCAN+rVV10": {"barrier for hopping, in the easiest direction": "Routes of this height span the whole plane. On the corrected potential one of them has 2 moves, of 1.8 and 1.8 Å, and advances by (-1.6, -2.8) Å."}, "sites_and_saddles_in_r²SCAN+rVV10": {"lowest site": {"place": "the site above Mo", "nearest_neighbours_A": "3 S at 2.14, 1 Mo at 2.53", "height_over_the_clean_slab's_outermost_atom_A": 1.0, "most_displaced_atom_of_the_slab": "S, by 0.16 Å", "adatom's_Bader_charge_e": 0.72, "adatom's_Hirshfeld_moment_muB": 2.39, "cell's_moment_muB": 2.0, "highest_filled_and_lowest_empty_level_at_the_sampled_k_points_from_the_vacuum_eV": {"r²SCAN+rVV10": [-4.88, -3.93], "HSE06+D3(BJ)": [-4.84, -3.62]}, "atoms_around_the_adatom_A": "Fe 0.00 0.00 0.00; S 1.69 0.97 -0.89; S -1.69 0.97 -0.89; S 0.00 -1.95 -0.89; Mo 0.00 0.00 -2.53; S 0.00 3.68 -1.00; S 3.19 -1.84 -1.00; S -3.19 -1.84 -1.00; Mo 1.58 2.77 -2.56; Mo 1.60 -2.75 -2.56; Mo 3.19 -0.01 -2.56; Mo -1.58 2.77 -2.56; Mo -1.61 -2.75 -2.56; Mo -3.19 -0.01 -2.56"}, "saddle of the hop": {"energy_over_the_lowest_site_eV": 0.775, "place": "0.7 Å from a hexagon's centre", "nearest_neighbours_A": "2 S at 2.09, 1 S at 2.71, 1 Mo at 2.91", "height_over_the_clean_slab's_outermost_atom_A": 1.17, "most_displaced_atom_of_the_slab": "S, by 0.17 Å", "adatom's_Bader_charge_e": 0.72, "adatom's_Hirshfeld_moment_muB": 2.52, "cell's_moment_muB": 2.0, "highest_filled_and_lowest_empty_level_at_the_sampled_k_points_from_the_vacuum_eV": {"r²SCAN+rVV10": [-4.37, -3.87], "HSE06+D3(BJ)": [-4.42, -3.6]}, "adatom's_rough_share_of_the_motion_along_the_path": 0.94, "atoms_around_the_adatom_A": "Fe 0.00 0.00 0.00; S 1.75 -0.18 -1.13; S -1.75 -0.18 -1.13; S 0.00 2.47 -1.12; Mo 0.00 -1.07 -2.70; S 0.00 -2.92 -1.14; Mo 1.62 1.61 -2.72; Mo -1.63 1.61 -2.72"}, "other site 1": {"energy_over_the_lowest_site_eV": 0.091, "place": "a hexagon's centre", "nearest_neighbours_A": "3 S at 2.09, 3 Mo at 2.94", "height_over_the_clean_slab's_outermost_atom_A": 0.81, "most_displaced_atom_of_the_slab": "S, by 0.19 Å", "adatom's_Bader_charge_e": 0.72, "adatom's_Hirshfeld_moment_muB": 2.25, "cell's_moment_muB": 2.0, "highest_filled_and_lowest_empty_level_at_the_sampled_k_points_from_the_vacuum_eV": {"r²SCAN+rVV10": [-5.0, -3.99]}, "atoms_around_the_adatom_A": "Fe 0.00 0.00 0.00; S -1.71 -0.99 -0.68; S 0.00 1.98 -0.68; S 1.71 -0.99 -0.68; Mo -1.59 0.92 -2.30; Mo 0.00 -1.83 -2.30; Mo 1.59 0.92 -2.30; S -3.20 1.85 -0.80; S 0.00 -3.69 -0.80; S 3.20 1.85 -0.80"}}, "clean_surface": {"band_edges_on_a_Γ_centred_3x3_mesh_from_the_vacuum_eV": {"r²SCAN+rVV10": [-6.16, -4.39], "HSE06+D3(BJ)": [-6.38, -4.23]}, "the_same_at_the_k_points_of_the_adatom's_runs,_which_can_miss_the_edges": {"r²SCAN+rVV10": [-6.16, -4.2], "HSE06+D3(BJ)": [-6.42, -4.01]}}, "free_atom": {"moment_muB": {"r²SCAN+rVV10": 4.0, "rev-vdW-DF2": 4.0, "PBEsol": 4.0, "HSE06+D3(BJ)": 4.0}}, "run_times": ["r²SCAN+rVV10 scan of a sheet's lattice constant in the DFT code (3 atoms): 13 s on 8 vCPUs (AMD EPYC).", "r²SCAN+rVV10 relaxation of a clean slab (48 atoms): 111 s on 16 vCPUs (AMD EPYC).", "search for sites and paths on the learned potential PET-OMat-S v1.0.0 (49 atoms): 51 s on 8 vCPUs (Intel Xeon).", "r²SCAN+rVV10 single points that steer the search in the DFT code, 6 runs (49 atoms): 166 to 480 s each on 16 vCPUs (AMD EPYC, AMD EPYC 9755, Intel Xeon, Intel Xeon 6975P-C).", "search for sites and paths on the learned potential PET-OMat-S v1.0.0, corrected to the DFT points so far, 4 runs (49 atoms): 84 to 357 s each on 8 vCPUs (AMD EPYC, Intel Xeon).", "r²SCAN+rVV10 points that settle a minimum, and its search for lower states, in the DFT code, 2 runs (49 atoms): 355 to 482 s each on 16 vCPUs (Intel Xeon).", "r²SCAN+rVV10 points that settle a saddle, and its search for lower states, in the DFT code (49 atoms): 478 s on 16 vCPUs (Intel Xeon).", "r²SCAN+rVV10 single point of a clean slab, with the search for lower states, in the DFT code (48 atoms): 118 s on 16 vCPUs (AMD EPYC).", "r²SCAN+rVV10 states of a free atom in the DFT code (1 atoms): 74 s on 8 vCPUs (AMD EPYC).", "r²SCAN+rVV10 single point of a clean slab, for its band edges, in the DFT code (48 atoms): 6 s on one H200.", "r²SCAN+rVV10 single points for the adatom's vibrations in the DFT code, 2 runs (49 atoms): 409 to 428 s each on 16 vCPUs (AMD EPYC 9755, Intel Xeon 6975P-C).", "rev-vdW-DF2 scan of a sheet's lattice constant in the DFT code (3 atoms): 16 s on 8 vCPUs (AMD EPYC).", "rev-vdW-DF2 relaxation of a clean slab, 2 runs (48 atoms): 12 to 43 s each on 16 vCPUs (AMD EPYC).", "rev-vdW-DF2 single point of a clean slab, with the search for lower states, in the DFT code (48 atoms): 37 s on 16 vCPUs (AMD EPYC).", "rev-vdW-DF2 states of a free atom in the DFT code (1 atoms): 234 s on 8 vCPUs (AMD EPYC).", "rev-vdW-DF2 points that settle a minimum, and its search for lower states, in the DFT code, 2 runs (49 atoms): 214 to 478 s each on 16 vCPUs (AMD EPYC 9755, Intel Xeon).", "rev-vdW-DF2 points that settle a saddle, and its search for lower states, in the DFT code (49 atoms): 242 s on 16 vCPUs (AMD EPYC).", "PBEsol scan of a sheet's lattice constant in the DFT code (3 atoms): 12 s on 8 vCPUs (AMD EPYC).", "PBEsol relaxation of a clean slab, 2 runs (48 atoms): 7 to 41 s each on 16 vCPUs (AMD EPYC).", "PBEsol single point of a clean slab, with the search for lower states, in the DFT code (48 atoms): 29 s on 16 vCPUs (AMD EPYC).", "PBEsol states of a free atom in the DFT code (1 atoms): 20 s on 8 vCPUs (AMD EPYC).", "PBEsol points that settle a minimum, and its search for lower states, in the DFT code, 2 runs (49 atoms): 133 to 287 s each on 16 vCPUs (AMD EPYC, Intel Xeon).", "PBEsol points that settle a saddle, and its search for lower states, in the DFT code (49 atoms): 328 s on 16 vCPUs (Intel Xeon).", "HSE06+D3(BJ) single point of a clean slab, with the search for lower states, in the DFT code (48 atoms): 26 s on one H100.", "HSE06+D3(BJ) states of a free atom in the DFT code (1 atoms): 105 s on 8 vCPUs (AMD EPYC 9755).", "HSE06+D3(BJ) single point of a clean slab, for its band edges, in the DFT code (48 atoms): 9 s on one H100.", "HSE06+D3(BJ) single points, with the search for lower states, in the DFT code (49 atoms): 2,267 s on 32 vCPUs (Intel Xeon)."]}